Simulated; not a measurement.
{"formula": "Mn22SiC6", "space_group": "Fm-3m", "property": "plasma frequency and Fermi velocity", "method": {"name": "r²SCAN", "program": "The DFT code and BoltzTraP2 26.3.1", "known_error": "In our tests on 28 metals, its plasma frequencies missed the measured ones by 13% in the median and were mostly too high, most of all in the magnets Fe and FeSn, at 1.7 and 2.6 times the measured."}, "notes": ["BoltzTraP2 interpolated the bands from 918 irreducible k-points. The sums over the Fermi surface are at 300 K, without spin–orbit coupling, averaged over magnetic domains. The plasma frequency is Drude's, unscreened. All electrons are taken to have one mean free path λ, which isn't calculated. Correlations that make electrons heavier are left out.", "These are the figures of the magnetic order that is given, and can change much with that order.", "The remaining notes are on the crystal's structure and ground state.", "A non-collinear magnetic order, of which none was calculated, may be lower.", "r²SCAN can give a metal moments that are too large, or that the real one lacks, and can choose the wrong order.", "r²SCAN's large moments on Mn made several metals' volumes over 5% too large in our tests."], "caution": "The crystal's structure or ground state is in some doubt; see the notes after the results.", "structure": {"cell": {"a": 10.691}, "sites": [["Mn", "8c", 0.25, 0.25, 0.25], ["Mn", "32f", 0.3825, 0.3825, 0.3825], ["Mn", "48h", 0, 0.169, 0.169], ["Si", "4a", 0, 0, 0], ["C", "24e", 0.2888, 0, 0]], "relaxed_in": "r²SCAN", "starting_structure": "a calculated one from the Alexandria database"}, "values": {"plasma_frequency_eV": 1.07, "rms_fermi_velocity_1e5_m_per_s": 0.77, "resistivity_times_mean_free_path_1e-16_ohm_m2": 35.7}, "ground_state": {"method": "r²SCAN", "program": "dft", "energy_above_hull_meV_per_atom": 86, "magnetic_order": "antiferromagnetic"}, "notes_on_the_results": {"notes": ["On their own k-mesh, these sums have 0.78 states per eV and atom at the Fermi level.", "The remaining notes are on the crystal's structure and ground state.", "In its magnetic order, a distortion strains the crystal by up to 2.0% and shifts atoms by up to 0.07 Å, which is averaged out in the structure that is given."]}, "run_times": {"this_property": ["r²SCAN single point with band energies, 13 runs (29 atoms, 324 k-points, spin-polarised): from 1.7 min (bands at 56 k-points) to 7.9 min (bands at 160 k-points) on 16 vCPUs, summing to 48 min.", "BoltzTraP2, band interpolation and Boltzmann transport, 4 runs (29 atoms, 20 bands): from 6 s (56 irreducible k-points) to 10 s (918 irreducible k-points) on 4 vCPUs (Intel Xeon), summing to 29 s.", "Together these used 13 vCPU-hours."]}}